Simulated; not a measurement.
{"formula": "Ni2Pt2Cu3", "space_group": "C2/m", "property": "plasma frequency and Fermi velocity", "method": {"name": "r²SCAN", "program": "The DFT code and BoltzTraP2 26.3.1", "known_error": "In our tests on 28 metals, its plasma frequencies missed the measured ones by 13% in the median and were mostly too high, most of all in the magnets Fe and FeSn, at 1.7 and 2.6 times the measured."}, "notes": ["BoltzTraP2 interpolated the bands from 7606 irreducible k-points. The sums over the Fermi surface are at 300 K, without spin–orbit coupling. The plasma frequency is Drude's, unscreened. All electrons are taken to have one mean free path λ, which isn't calculated. Correlations that make electrons heavier are left out.", "These are the figures of the magnetic order that is given, and can change much with that order.", "The remaining notes are on the crystal's structure and ground state.", "r²SCAN can give a metal moments that are too large, or that the real one lacks, and can choose the wrong order."], "caution": "The crystal's structure or ground state is in some doubt; see the notes after the results.", "values": {"plasma_frequency_eV": 3.21, "rms_fermi_velocity_1e5_m_per_s": 2.84, "resistivity_times_mean_free_path_1e-16_ohm_m2": 16.4, "lowest_plasma_frequency_eV": 2.98, "highest_plasma_frequency_eV": 3.5, "resistivity_times_mean_free_path_along_best_axis_1e-16_ohm_m2": 15.1, "resistivity_times_mean_free_path_along_worst_axis_1e-16_ohm_m2": 19.2}, "structure": {"cell": {"a": 8.151, "b": 3.669, "c": 5.882, "beta": 98.21}, "sites": [["Ni", "4i", 0.1426, 0, 0.4337], ["Pt", "4i", 0.4257, 0, 0.2821], ["Cu", "2a", 0, 0, 0], ["Cu", "4i", 0.2876, 0, 0.8565]], "relaxed_in": "r²SCAN", "starting_structure": "a calculated one from the Alexandria database"}, "ground_state": {"method": "r²SCAN", "program": "dft", "energy_above_hull_meV_per_atom": 46, "magnetic_order": "antiferromagnetic", "kind_of_order_is_decided_in_this_method": false}, "notes_on_the_results": {"notes": ["The plasma frequency is 3.50 eV at 17° from the normal to the bc plane, 3.11 along b and 2.98 at 17° from c, with a root mean square of 3.21. On their own k-mesh, these sums have 0.60 states per eV and atom at the Fermi level.", "The resistivity times λ is 15.1 × 10⁻¹⁶ Ω m² along b, 15.5 at 13° from the normal to the bc plane and 19.2 at 13° from c, with a harmonic mean of 16.4.", "The remaining notes are on the crystal's structure and ground state.", "The magnetic order is undecided, since the lowest states are too close to rank with confidence."]}, "run_times": {"this_property": ["r²SCAN single point with band energies, 43 runs (14 atoms, 648 k-points, spin-polarised): from 55 s (bands at 112 k-points) to 3.5 min (bands at 176 k-points) on 16 vCPUs, summing to 64 min.", "BoltzTraP2, band interpolation and Boltzmann transport, 4 runs (14 atoms): from 7 s (20 bands, 112 irreducible k-points) to 57 s (20 bands, 2,678 irreducible k-points) on 4 vCPUs (AMD EPYC), summing to 82 s.", "BoltzTraP2, band interpolation and Boltzmann transport (14 atoms, 20 bands, 7,606 irreducible k-points): 2.4 min on 32 vCPUs (AMD EPYC).", "Together these used 19 vCPU-hours."]}}